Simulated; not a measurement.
{"formula": "SiP", "space_group": "Cmc2_1", "property": "self-trapping of a carrier as a small polaron", "of": {"carrier": "hole"}, "method": {"name": "r²SCAN+rVV10 supercell at one k-point, searched from several distortions in PBEsol, with the carrier's self-interaction avoided by taking its energy from an orbital of the distorted, neutral cell and its forces from a run with a twentieth of it", "program": "VASP 6.6.1, with our DFT code for the permittivities", "known_error": "In 34 cases in oxides and halides, of which only three were free holes, it agreed with measurement on whether a carrier traps itself."}, "notes": ["Only a few of the crystal's bonds and sites were distorted, so a trap elsewhere isn't ruled out.", "The remaining notes are on the crystal's structure and ground state.", "The gap in r²SCAN+rVV10 is typically 20 to 30% too narrow, by our tests."], "values": {"trapping_energy_eV": 0.0}, "structure": {"cell": {"a": 3.518, "b": 20.508, "c": 13.829}, "sites": [["Si", "4a", 0, 0.0599, 0], ["Si", "4a", 0, 0.1707, 0.0416], ["Si", "4a", 0, 0.202, 0.6129], ["Si", "4a", 0, 0.205, 0.4438], ["Si", "4a", 0, 0.4326, 0.9288], ["Si", "4a", 0, 0.4356, 0.0981], ["P", "4a", 0, 0.0004, 0.6401], ["P", "4a", 0, 0.1138, 0.3521], ["P", "4a", 0, 0.2311, 0.9018], ["P", "4a", 0, 0.3106, 0.6423], ["P", "4a", 0, 0.3444, 0.1897], ["P", "4a", 0, 0.4589, 0.3993]], "relaxed_in": "r²SCAN+rVV10", "starting_structure": "a measured one from the Crystallography Open Database"}, "ground_state": {"method": "r²SCAN+rVV10", "program": "our DFT code", "energy_above_hull_meV_per_atom": 0, "magnetic_order": "none"}, "notes_on_the_results": {"notes": ["The supercell has 72 atoms, and its images lie 10.6 Å apart. In that cell, at one mean-value k-point, away from Γ, VASP relaxed five starting distortions with PBEsol, in which none bound the hole, and then the likeliest of them with r²SCAN+rVV10. In r²SCAN+rVV10, at that k-point, the undistorted cell's highest filled orbital is 68% on P and 32% on Si, counting only what lies within spheres about the atoms.", "No self-trapped hole was found. From the likeliest starting structure it spread too far to count as localised in both functionals, even when the forces that it exerts on the atoms were artificially increased. So the trapping energy is given as 0. A large polaron, wider than the cell, isn't ruled out.", "A starting distortion around a single atom was calculated for P, and for no other element. A lower state may have been missed, since the starting structures covered three of the six sites of P."]}, "run_times": {"this_property": ["Our DFT code, r²SCAN single point (24 atoms, 20 k-points): 20 s on 4 vCPUs (AMD EPYC).", "Our DFT code, r²SCAN single point (24 atoms, 135 k-points): 18 s on 16 vCPUs (AMD EPYC).", "Our DFT code, r²SCAN single point with band energies, 3 runs (24 atoms, 20 k-points): from 9 s (bands at 15 k-points) to 26 s (bands at 67 k-points) on 16 vCPUs (AMD EPYC), summing to 50 s.", "Our DFT code, r²SCAN DFPT Γ-point phonons, permittivity and Born charges with their ground state (24 atoms, 40 k-points, further k-points of its own for the field's response): 2.0 min on 16 vCPUs (AMD EPYC)."]}}